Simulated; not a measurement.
{"formula": "BaCoIrAs2", "space_group": "I-4m2", "property": "plasma frequency and Fermi velocity", "method": {"name": "r²SCAN", "program": "The DFT code and BoltzTraP2 26.3.1", "known_error": "In our tests on 28 metals, its plasma frequencies missed the measured ones by 13% in the median and were mostly too high, most of all in the magnets Fe and FeSn, at 1.7 and 2.6 times the measured."}, "notes": ["BoltzTraP2 interpolated the bands from 434 irreducible k-points. The sums over the Fermi surface are at 300 K, without spin–orbit coupling, averaged over magnetic domains. The plasma frequency is Drude's, unscreened. All electrons are taken to have one mean free path λ, which isn't calculated. Correlations that make electrons heavier are left out.", "These are the figures of the magnetic order that is given, and can change much with that order.", "The remaining notes are on the crystal's structure and ground state.", "r²SCAN puts the magnetic metals Cr, Fe and Co too low in energy beside many of their compounds, so one that has been made can seem unstable, most of all where that element is among its competing phases.", "r²SCAN can give a metal moments that are too large, or that the real one lacks, and can choose the wrong order."], "structure": {"cell": {"a": 4.088, "c": 12.569}, "sites": [["Ba", "2a", 0, 0, 0], ["Co", "2c", 0, 0.5, 0.25], ["Ir", "2d", 0, 0.5, 0.75], ["As", "4e", 0, 0, 0.3506]], "relaxed_in": "r²SCAN", "starting_structure": "a calculated one from the Alexandria database"}, "values": {"plasma_frequency_eV": 3.32, "rms_fermi_velocity_1e5_m_per_s": 3.98, "resistivity_times_mean_free_path_1e-16_ohm_m2": 20.0, "lowest_plasma_frequency_eV": 2.5, "highest_plasma_frequency_eV": 3.66, "resistivity_times_mean_free_path_along_best_axis_1e-16_ohm_m2": 16.5, "resistivity_times_mean_free_path_along_worst_axis_1e-16_ohm_m2": 35.1}, "ground_state": {"method": "r²SCAN", "program": "dft", "energy_above_hull_meV_per_atom": 22, "magnetic_order": "antiferromagnetic"}, "notes_on_the_results": {"notes": ["The plasma frequency is 3.66 eV in the ab plane and 2.50 along c, with a root mean square of 3.32. On their own k-mesh, these sums have 0.56 states per eV and atom at the Fermi level.", "The resistivity times λ is 16.5 × 10⁻¹⁶ Ω m² in the ab plane and 35.1 along c, with a harmonic mean of 20.0."]}, "run_times": {"this_property": ["r²SCAN single point with band energies, 5 runs (10 atoms, 432 k-points, spin-polarised): from 30 s (bands at 69 k-points) to 95 s (bands at 434 k-points) on 16 vCPUs (AMD EPYC), summing to 5.5 min.", "BoltzTraP2, band interpolation and Boltzmann transport, 3 runs (10 atoms, 10 bands): from 5 s (69 irreducible k-points) to 9 s (434 irreducible k-points) on 4 vCPUs (AMD EPYC), summing to 20 s.", "Together these used 89 vCPU-minutes."]}}